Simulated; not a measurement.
{"formula": "PtSnO4", "space_group": "P2/m", "property": "dielectric response", "method": {"name": "r²SCAN perturbation theory, at 0 K", "program": "dft", "known_error": "In our tests against measurements, in r²SCAN, electronic permittivities over 5, in transition metals' compounds, were typically 16% too high (12 crystals), and static ones under 20 in those compounds were 13% off (10, mostly measured at room temperature)."}, "notes": ["In our tests on crystals that have gaps under 1.5 eV and no Pb or Bi, the electronic permittivity was up to 40% off.", "The indices and the reflectance, at normal incidence, hold well below the gap and above the vibrations, and the polarisability is by Clausius and Mossotti's relation. A single permittivity is a mean over directions, and the single index and the reflectance follow from the mean electronic permittivity. The principal indices are listed lowest first, and the birefringence is their spread.", "Tensors have x along a and y in the plane of a and b, and a Born tensor is that of the atom at its site's listed position, with a row for each direction of the field. An element's sites are numbered in the structure's order.", "The listed frequencies are harmonic, at Γ and transverse, with each degenerate set given once. Stability away from Γ wasn't calculated.", "The values leave out spin–orbit coupling."], "caution": "Some of these results are doubtful; see the notes after them.", "structure": {"cell": {"a": 4.622, "b": 3.197, "c": 4.666, "beta": 90.5}, "sites": [["Pt", "1a", 0, 0, 0], ["Sn", "1h", 0.5, 0.5, 0.5], ["O", "2m", 0.2951, 0, 0.3141], ["O", "2n", 0.1977, 0.5, 0.8252]], "relaxed_in": "r²SCAN", "starting_structure": "a calculated one from the Open Quantum Materials Database"}, "values": {"static_permittivity": 11.2, "electronic_permittivity": 6.54, "ionic_permittivity": 4.64, "refractive_index": 2.56, "principal_refractive_indices": [2.336, 2.581, 2.737], "birefringence": 0.402, "reflectance_below_the_gap": 0.192, "electronic_polarisability_Å3_per_formula_unit": 10.7, "static_permittivity_tensor": [[10.9, 0, 0.5], [0, 11.3, 0], [0.5, 0, 11.3]], "electronic_permittivity_tensor": [[6.14, 0, 0.6], [0, 7.49, 0], [0.6, 0, 5.97]], "born_charges_e": [{"site": "Pt", "mean": 3.12, "tensor": [[2.23, 0, 1.4], [0, 4.58, 0], [1.15, 0, 2.56]]}, {"site": "Sn", "mean": 4.71, "tensor": [[4.86, 0, -0.44], [0, 4.3, 0], [-0.2, 0, 4.97]]}, {"site": "O1", "mean": -2.11, "tensor": [[-2.17, 0, -1.19], [0, -1.79, 0], [-1.2, 0, -2.37]]}, {"site": "O2", "mean": -1.81, "tensor": [[-1.38, 0, 0.72], [0, -2.65, 0], [0.72, 0, -1.39]]}], "infrared_active_frequencies_cm-1": [169, 214, 233, 285, 311, 571, 592, 610, 692], "permittivity_that_each_adds": [0.19, 0.44, 1.06, 0.38, 0.02, 1.0, 1.16, 0.09, 0.28], "other_optical_frequencies_cm-1": [66, 308, 491, 599, 711, 786], "highest_polar_longitudinal_frequency_cm-1": 748}, "ground_state": {"method": "r²SCAN", "program": "dft", "energy_above_hull_meV_per_atom": 27, "magnetic_order": "none"}, "notes_on_the_results": {"notes": ["The k-mesh may be coarse for the vibrations. It wasn't refined further, since a small error in their forces would change the static permittivity by under 4%.", "The least direct gap is only 0.46 eV in r²SCAN, whose gaps are usually too narrow, so the electronic permittivity and the figures that grow with it may be too large. In our tests r²SCAN's ε∞ was 7% above measurement in GaAs, but 29% in Cu₂O, whose band edge has d states.", "Of the 4.64 that the ions add to the mean permittivity, 1.16 comes from the vibration at 592 cm⁻¹ (kinetic energy 91% O), 1.06 from that at 233 cm⁻¹ (67% Sn and 26% Pt) and 1.00 from that at 571 cm⁻¹ (83% O). The lowest vibration that adds 0.1 or more is at 169 cm⁻¹ (58% Sn and 36% Pt), and adds 0.19. The polar vibrations' mean frequency, weighted by what each adds and taken over inverse squares, is 311 cm⁻¹.", "The lowest optical vibration's kinetic energy is 100% O, and the highest one's 100% O.", "The structure's symmetry forbids piezoelectricity.", "The remaining notes are on the crystal's structure and ground state.", "In r²SCAN, a gap as narrow as this crystal's is often half the real one, or less."]}, "run_times": {"this_property": ["r²SCAN DFPT Γ-point phonons, permittivity and Born charges with their ground state (6 atoms, 512 k-points, 2,352-point k-mesh for the density and further k-points of its own for the field's response): 78 s on 16 vCPUs (Intel Xeon)."]}}